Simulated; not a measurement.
{"formula": "Cs3Np2OCl10", "space_group": "C2/m", "property": "electric field gradients and quadrupole couplings", "method": {"name": "r²SCAN+U (U = 1 eV on Np)", "program": "dft", "known_error": "In our tests on 74 crystals, none a known magnet or with a U, 83 quadrupole couplings lay typically 10% from the measured ones, but small ones can be far off, and in four salts with nearly degenerate d orbitals Fe's Mössbauer splittings were mostly 1.6 to 3 times too large."}, "notes": ["The gradients are for atoms at rest. Vzz is the tensor's principal value of largest size. A coupling is the size of eQVzz/h, for the isotope's tabulated quadrupole moment Q (Stone, IAEA, INDC(NDS)-0833, 2021). A site's number counts its element's sites in the structure's order.", "Spin–orbit coupling is left out, which can move the gradients at and beside Np. In our tests it moved some heavy elements' by next to nothing, and Bi's in Bi₂Se₃ by over half.", "The gradients are those of the magnetic state, whose order, uneven filling of the orbitals or slight distortion can give a site a gradient or an asymmetry that the structure's symmetry forbids. Where it makes a site's atoms differ, the largest is given. An NQR line leaves out the hyperfine field of that order, which would split it.", "The remaining notes are on the crystal's structure and ground state.", "The ground state's moments on neptunium are the spins alone, without the orbital moments that spin–orbit coupling brings. The real moments on neptunium, and their order, may be quite different, or they may vanish.", "With spin–orbit coupling a gap in r²SCAN+U is usually too narrow, so it needn't be nearer the real one than the gap without.", "r²SCAN+U can choose the wrong magnetic order, or give one to a crystal that really has none."], "caution": "The crystal's structure or ground state is in some doubt; see the notes after the results.", "values": {"sites": {"Cs1": {"Vzz_1e21_V_per_m2": -1.47, "asymmetry": 0.07, "isotope": "133Cs", "quadrupole_coupling_size_MHz": 0.122, "highest_NQR_line_MHz": 0.026}, "Cs2": {"Vzz_1e21_V_per_m2": -1.5, "asymmetry": 0.19, "isotope": "133Cs", "quadrupole_coupling_size_MHz": 0.125, "highest_NQR_line_MHz": 0.027}, "Cs3": {"Vzz_1e21_V_per_m2": 0.49, "asymmetry": 0.11, "isotope": "133Cs", "quadrupole_coupling_size_MHz": 0.041, "highest_NQR_line_MHz": 0.009}, "Np1": {"Vzz_1e21_V_per_m2": null}, "Np2": {"Vzz_1e21_V_per_m2": null}, "O": {"Vzz_1e21_V_per_m2": 2.7, "asymmetry": 0.05, "isotope": "17O", "quadrupole_coupling_size_MHz": 1.67, "highest_NQR_line_MHz": 0.502}, "Cl1": {"Vzz_1e21_V_per_m2": 4.37, "asymmetry": 0.09, "Vzz_axis": "along a (towards a neighbouring Np)", "isotope": "35Cl", "quadrupole_coupling_size_MHz": 8.64, "highest_NQR_line_MHz": 4.32}, "Cl2": {"Vzz_1e21_V_per_m2": 4.7, "asymmetry": 0.08, "Vzz_axis": "along c (towards a neighbouring Np)", "isotope": "35Cl", "quadrupole_coupling_size_MHz": 9.29, "highest_NQR_line_MHz": 4.65}, "Cl3": {"Vzz_1e21_V_per_m2": 4.74, "asymmetry": 0.08, "Vzz_axis": "along c (towards a neighbouring Np)", "isotope": "35Cl", "quadrupole_coupling_size_MHz": 9.36, "highest_NQR_line_MHz": 4.68}, "Cl4": {"Vzz_1e21_V_per_m2": 5.58, "asymmetry": 0.31, "Vzz_axis": "towards a neighbouring Np", "isotope": "35Cl", "quadrupole_coupling_size_MHz": 11.0, "highest_NQR_line_MHz": 5.6}, "Cl5": {"Vzz_1e21_V_per_m2": 5.65, "asymmetry": 0.09, "Vzz_axis": "along c (towards a neighbouring Np)", "isotope": "35Cl", "quadrupole_coupling_size_MHz": 11.2, "highest_NQR_line_MHz": 5.59}, "Cl6": {"Vzz_1e21_V_per_m2": 7.82, "asymmetry": 0.04, "Vzz_axis": "along a (towards a neighbouring Np)", "isotope": "35Cl", "quadrupole_coupling_size_MHz": 15.5, "highest_NQR_line_MHz": 7.73}, "Cl7": {"Vzz_1e21_V_per_m2": 5.24, "asymmetry": 0.43, "Vzz_axis": "along b (towards a neighbouring Np)", "isotope": "35Cl", "quadrupole_coupling_size_MHz": 10.3, "highest_NQR_line_MHz": 5.33}, "Cl8": {"Vzz_1e21_V_per_m2": 4.8, "asymmetry": 0.08, "Vzz_axis": "along b (towards a neighbouring Np)", "isotope": "35Cl", "quadrupole_coupling_size_MHz": 9.48, "highest_NQR_line_MHz": 4.74}}}, "structure": {"cell": {"a": 18.543, "b": 10.965, "c": 10.966, "beta": 90.35}, "sites": [["Cs", "4g", 0, 0.2409, 0], ["Cs", "4h", 0, 0.2419, 0.5], ["Cs", "4i", 0.2498, 0, 0.7512], ["Np", "4i", 0.1408, 0, 0.2517], ["Np", "4i", 0.3638, 0, 0.2497], ["O", "4i", 0.2612, 0, 0.2531], ["Cl", "4i", 0.0001, 0, 0.7508], ["Cl", "4i", 0.136, 0, 0.4897], ["Cl", "4i", 0.1373, 0, 0.0135], ["Cl", "4i", 0.3679, 0, 0.487], ["Cl", "4i", 0.3714, 0, 0.0129], ["Cl", "4i", 0.4995, 0, 0.7486], ["Cl", "8j", 0.1317, 0.263, 0.7518], ["Cl", "8j", 0.1349, 0.2383, 0.2514]], "relaxed_in": "r²SCAN+U (U = 1 eV on Np)", "starting_structure": "a guess, made by putting other elements into another crystal's structure, and relaxing or resizing it with learned potentials"}, "ground_state": {"method": "r²SCAN+U", "program": "dft", "energy_above_hull_meV_per_atom": 13, "magnetic_order": "ferromagnetic", "kind_of_order_is_decided_in_this_method": false}, "notes_on_the_results": {"notes": ["In 10²¹ V/m², Vzz comes out as −7.81 (asymmetry 0.13) at Np1 and +6.05 (asymmetry 0.11) at Np2. That isn't given as a value, since the f shell may be partly filled, and this calculation can't be relied on for which of its orbitals are filled.", "By Löwdin's projections, Cl4's p orbital along the axis of Vzz holds 1.70 electrons, and the two across it 1.83 each on average; Cl5's p orbital along the axis of Vzz holds 1.70 electrons, and the two across it 1.83 each on average; Cl6's p orbital along the axis of Vzz holds 1.64 electrons, and the two across it 1.80 each on average. These counts move charge from anions to cations, so they compare only between sites with like neighbours, and to about 0.03 electron. In our tests an imbalance of under 0.2 electron followed the gradient poorly.", "The remaining notes are on the crystal's structure and ground state.", "The crystal's relaxation began in space group I4/mmm with 16 atoms in the primitive cell, and didn't keep that symmetry.", "The magnetic order is undecided, since an order that lay near or below parallel spins in rougher runs has no final run on this structure.", "The electrons with a U may settle in several states, and this is the lowest that a search found in this cell. An order of f orbitals can distort a crystal far more here than it really does.", "The ground state's band edges weren't searched for again with spin–orbit coupling, so its gap with that may be too wide."]}, "run_times": {"this_property": ["r²SCAN+U single point with electric field gradients (32 atoms, 36 k-points, spin-polarised): 46 s on 16 vCPUs (AMD EPYC).", "r²SCAN+U single point (32 atoms, 36 k-points, spin-polarised): 3.0 min on 16 vCPUs (Intel Xeon).", "Together these used 60 vCPU-minutes."]}}